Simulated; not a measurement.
{"formula": "HfNiAl", "space_group": "P-62m", "property": "shifts of the vibrations at Γ with pressure", "method": {"name": "harmonic modes at Γ, from force constants by perturbation theory in r²SCAN, in cells with 2% less and more volume, with the shape and atoms relaxed", "program": "The DFT code, with our own scripts for the modes and their slopes", "known_error": "In our only test on a metal, Sb, the slope was nearly twice the measured one, while in 14 insulators without moments, half of 62 measured slopes, all under 10 cm⁻¹ per GPa, were met within 0.4."}, "notes": ["A Grüneisen parameter is −d ln ν/d ln V, and a slope is that times the frequency over the bulk modulus, both at zero pressure and 0 K.", "In our tests, two codes' Grüneisen parameters differed by up to 0.15 for lines above 170 cm⁻¹, and mostly by up to 0.4 for those from 90 to 150, and none under 90 was compared. For a line near 90 cm⁻¹ that pressure softens fast, they were −5.9 and −4.4.", "In our tests on 20 non-magnetic metals in r²SCAN, 1.5 times the k-points along each axis changed the highest line's Grüneisen parameter by 3% or less in 18, and by 10 and 14% in the other two.", "The k-points can move a metal's low modes far: in our tests a denser mesh raised one by half in one metal, and made a large imaginary one real in another.", "The values leave out spin–orbit coupling."], "caution": "Some of these results are doubtful; see the notes after them.", "structure": {"cell": {"a": 6.837, "c": 3.43}, "sites": [["Hf", "3f", 0.4084, 0, 0], ["Ni", "1a", 0, 0, 0], ["Ni", "2d", "1/3", "2/3", 0.5], ["Al", "3g", 0.7504, 0, 0.5]], "relaxed_in": "r²SCAN", "starting_structure": "a calculated one from the Materials Project"}, "values": {"highest_mode_slope_cm-1_per_GPa": 3.4, "highest_mode_gruneisen_parameter": 1.59, "least_gruneisen_parameter_of_modes_from_50_cm-1": 1.11, "modes": [{"frequency_cm-1": 109, "symmetry": "A1′", "allowed_in": "Raman", "gruneisen_parameter": 1.7, "slope_cm-1_per_GPa": 1.2, "kinetic_energy_and_motion": "Hf 97%"}, {"frequency_cm-1": 111, "symmetry": "E″", "allowed_in": "Raman", "gruneisen_parameter": 1.8, "slope_cm-1_per_GPa": 1.3, "kinetic_energy_and_motion": "Hf 100%"}, {"frequency_cm-1": 113, "symmetry": "E′", "allowed_in": "Raman and infrared", "gruneisen_parameter": 2.1, "slope_cm-1_per_GPa": 1.5, "kinetic_energy_and_motion": "Hf 94%"}, {"frequency_cm-1": 119, "symmetry": "A2′", "allowed_in": "neither Raman nor infrared", "gruneisen_parameter": 1.9, "slope_cm-1_per_GPa": 1.4, "kinetic_energy_and_motion": "Hf 92%"}, {"frequency_cm-1": 164, "symmetry": "E′", "allowed_in": "Raman and infrared", "gruneisen_parameter": 1.7, "slope_cm-1_per_GPa": 1.8, "kinetic_energy_and_motion": "Ni 67%, Hf 27%"}, {"frequency_cm-1": 176, "symmetry": "E′", "allowed_in": "Raman and infrared", "gruneisen_parameter": 1.71, "slope_cm-1_per_GPa": 1.9, "kinetic_energy_and_motion": "Ni 91%"}, {"frequency_cm-1": 179, "symmetry": "A1″", "allowed_in": "neither Raman nor infrared", "gruneisen_parameter": 1.9, "slope_cm-1_per_GPa": 2.2, "kinetic_energy_and_motion": "Ni 100%"}, {"frequency_cm-1": 183, "symmetry": "A2″", "allowed_in": "infrared", "gruneisen_parameter": 2.27, "slope_cm-1_per_GPa": 2.6, "kinetic_energy_and_motion": "Ni 79%, Hf 20%"}, {"frequency_cm-1": 195, "symmetry": "A2″", "allowed_in": "infrared", "gruneisen_parameter": 1.11, "slope_cm-1_per_GPa": 1.4, "kinetic_energy_and_motion": "Ni 70%, Al 19%"}, {"frequency_cm-1": 208, "symmetry": "E′", "allowed_in": "Raman and infrared", "gruneisen_parameter": 1.63, "slope_cm-1_per_GPa": 2.2, "kinetic_energy_and_motion": "Ni 97%"}, {"frequency_cm-1": 293, "symmetry": "E′", "allowed_in": "Raman and infrared", "gruneisen_parameter": 1.72, "slope_cm-1_per_GPa": 3.2, "kinetic_energy_and_motion": "Al 90%"}, {"frequency_cm-1": 298, "symmetry": "A2′", "allowed_in": "neither Raman nor infrared", "gruneisen_parameter": 1.57, "slope_cm-1_per_GPa": 3.0, "kinetic_energy_and_motion": "Al 92%"}, {"frequency_cm-1": 302, "symmetry": "E″", "allowed_in": "Raman", "gruneisen_parameter": 1.42, "slope_cm-1_per_GPa": 2.7, "kinetic_energy_and_motion": "Al 100%"}, {"frequency_cm-1": 329, "symmetry": "E′", "allowed_in": "Raman and infrared", "gruneisen_parameter": 1.66, "slope_cm-1_per_GPa": 3.5, "kinetic_energy_and_motion": "Al 85%"}, {"frequency_cm-1": 338, "symmetry": "A2″", "allowed_in": "infrared", "gruneisen_parameter": 1.54, "slope_cm-1_per_GPa": 3.3, "kinetic_energy_and_motion": "Al 71%, Ni 28%"}, {"frequency_cm-1": 339, "symmetry": "A1′", "allowed_in": "Raman", "gruneisen_parameter": 1.59, "slope_cm-1_per_GPa": 3.4, "kinetic_energy_and_motion": "Al 97%"}], "bulk_modulus_GPa": 157, "percent_change_of_axes_for_1_percent_of_volume": {"a": 0.3, "c": 0.4}}, "ground_state": {"method": "r²SCAN", "program": "dft", "energy_above_hull_meV_per_atom": 0, "magnetic_order": "none"}, "notes_on_the_results": {"notes": ["If it's really a metal, free electrons largely hide the infrared lines.", "Its harmonic spectrum, by frozen waves, has a mode of 36i cm⁻¹ at A, so the crystal may distort at 0 K, and all of this is for the undistorted structure."]}, "run_times": {"this_property": ["r²SCAN relaxation in a fixed cell, 7 runs (9 atoms, 896 k-points): from 13 s (2 steps) to 21 s (3 steps) on 16 vCPUs (AMD EPYC), summing to 1.9 min.", "r²SCAN DFPT Γ-point phonons with their ground state, 3 runs (9 atoms, 896 k-points): 22 to 24 min each on 16 vCPUs (AMD EPYC), summing to 70 min.", "Together these used 19 vCPU-hours."]}}